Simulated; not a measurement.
{"material": "amorphous SiO₂/largely crystalline HfO₂ with an oxide layer of 75% Sc and 25% Gd", "family": "dipole layers between amorphous silica and largely crystalline hafnia", "design": {"dopant": "Sc", "codopant": "Gd", "share": 25}, "added_cations_1e14_per_cm2": {"Gd": 1.81, "Sc": 5.44}, "method": "Learned potentials made this structure. NEP89 quenched the two films, and PET-MAD relaxed them, and then, with every mass set to 25 u, melted the middle of the stack at 5000 K, held it at 3200 K for 4.5 ps, cooled it to 1400 K in 9 ps and then to 100 K, and relaxed it. r²SCAN in VASP at 420 eV (PAW, Γ point, dipole correction) then relaxed it for up to 12 steps, towards 0.12 eV/Å. Atoms tagged 0 stayed where the potentials put them, and those tagged 2 moved as one body. A threshold shift is the vacuum step of a blank, which is the same stack with a layer of HfO₂, less this stack's. The learned potential is poor for open 4f shells, so it melted Y in place of Gd, and only the DFT relaxation tells the two apart. There Gd is trivalent, with its 4f electrons held in the core, so their levels are left out of the gap. Our DFT code has no PAW file of Eu, Gd or Yb with 4f in the core, so VASP calculated these cells. The undoped ones are our DFT code's.", "check_against_measurements": "This method missed its check: for six elements, differences between mean shifts were 0.32 V off, where 0.25 was allowed and predicting no change gives 0.44. That supports a large change's direction, and not its size. The other quantities are unchecked. Measured with Gd alone, in other stacks: about −0.35 V from a cap of unknown dose, though +0.11 V without the gate's silicon overlayer (Caraveo-Frescas et al., Applied Physics Letters, 2012). Measured with Sc alone, in other stacks: −0.05 V for a whole film of its oxide, with fixed charge taken out (Adachi et al., ECS Transactions 11(4), 157, 2007).", "limits": "There is no silicon channel, gate metal or fixed charge, and the layer was put at the interface by hand. The potentials have no explicit long-range electrostatics. PET-MAD's energies favour large dipoles more than r²SCAN's do, so it probably exaggerates differences between layers. The slab's free faces can set its gap. The melt's height is fixed by an assumed volume for each oxide, which the added thickness mostly repeats.", "note": "This is one small glass. Its step scatters from glass to glass by 0.6 to 1.2 V, depending on the layer, so only the mean of many is a prediction. A state's shares are of its weight inside VASP's PAW spheres, and another division would give other shares.", "zero_of_the_shifts": "The blank only adds HfO₂ to HfO₂, which should shift nothing, yet its vacuum step lies 0.26 ± 0.05 V from that of the stack with no layer, for an unknown cause. So the zero of these shifts is unsure by about that much, and those from the blank were mostly more negative than the measured ones.", "threshold_shift_of_all_cells_V": {"mean": -0.302, "standard_error": 0.073, "cells": 128, "mean_from_the_stack_with_no_layer": -0.037}, "r2SCAN": {"vacuum_step_hafnia_less_silica_eV": -1.992, "slab_gap_eV": 3.692, "highest_filled_state_shares": {"O": 0.92, "Si": 0.0, "Hf": 0.0, "Sc": 0.03, "Gd": 0.05}, "lowest_empty_state_shares": {"O": 0.14, "Si": 0.0, "Hf": 0.86, "Sc": 0.01, "Gd": 0.0}, "threshold_shift_V": 0.17, "largest_force_left_eV_per_angstrom": 0.099, "dopants": {"Gd": {"effective_coordination_number": 5.4, "oxygen_bond_angstrom": 2.306, "share_of_its_oxygens_on_Si": 0.75, "share_of_its_oxygens_on_Hf": 0.25}, "Sc": {"effective_coordination_number": 4.49, "oxygen_bond_angstrom": 2.045, "share_of_its_oxygens_on_Si": 0.64, "share_of_its_oxygens_on_Hf": 0.36}}, "Si_O_Si_bridges": 37, "oxygens_on_one_Si": 23, "O_O_bonds": 0}, "structure_from_the_learned_potentials": {"cell_angstrom": [10.5, 10.5, 29.0], "elements": "O O Si O O O O O O Si Si Si Si O O Si O Si O O O Si Si O O Si O O Si O O O O Si O Si Si O O Si O O O O O O O O Si O O O Si O O O O Si Si Si Si O Si Si O O O O O Si O O Hf O O Hf O Hf Hf O O O Hf Hf O O Hf O Hf O Hf O O O Hf O Hf O O O O O Hf O O O O O O O O O O O O O O O O Hf O O Hf Hf O O O Hf O O Hf Hf O O O Hf O O Hf Hf O Hf Hf Hf O O Sc Sc Gd Sc Sc O O Gd O O Sc O Sc O O O O O", "tags": "11001001010010001110111011101010100111100110100101100101011000010011101021212121212121112222221211111221222211121111211111121122221122221221212211111111111111111111", "positions_angstrom": [[9.153, 4.205, 11.109], [4.425, 8.255, 10.032], [0.344, 5.976, 6.279], [9.718, 9.804, 5.468], [3.64, 4.723, 10.116], [4.152, 6.838, 7.966], [7.251, 0.693, 5.352], [8.517, 1.644, 10.689], [0.529, 8.757, 7.586], [7.66, 0.334, 11.141], [0.458, 9.596, 8.958], [3.5, 6.407, 6.539], [4.382, 6.632, 14.902], [6.832, 5.11, 6.829], [0.654, 3.058, 8.011], [5.507, 4.121, 6.698], [6.898, 10.299, 9.836], [9.401, 8.406, 11.299], [7.85, 5.563, 9.203], [6.113, 8.684, 7.972], [2.864, 2.298, 9.177], [4.168, 3.328, 9.499], [8.185, 5.479, 10.771], [4.323, 5.068, 6.082], [8.122, 7.37, 14.402], [8.397, 8.481, 15.527], [5.124, 2.107, 13.726], [5.189, 3.599, 8.206], [1.245, 2.066, 9.119], [5.562, 2.706, 5.826], [5.041, 7.112, 13.486], [8.28, 10.356, 7.555], [6.634, 0.889, 12.279], [6.818, 10.139, 8.238], [4.544, 0.043, 5.436], [9.661, 2.648, 11.332], [1.783, 2.458, 15.848], [2.589, 7.46, 12.302], [9.708, 8.974, 9.805], [5.759, 1.071, 5.989], [3.595, 9.379, 7.586], [0.118, 8.159, 12.31], [5.128, 2.658, 10.622], [9.48, 6.137, 7.209], [3.253, 5.442, 15.076], [8.721, 3.647, 7.559], [3.735, 7.748, 5.577], [1.711, 9.392, 9.964], [0.486, 8.895, 5.952], [0.572, 2.416, 10.565], [8.702, 6.948, 11.212], [1.92, 6.02, 6.757], [4.563, 8.34, 8.39], [4.988, 4.572, 13.132], [1.916, 9.595, 5.507], [6.82, 5.285, 11.643], [0.292, 7.362, 5.383], [1.302, 7.664, 13.315], [5.272, 0.576, 13.216], [8.717, 0.44, 6.084], [3.476, 9.358, 5.958], [0.119, 4.393, 5.8], [10.071, 3.192, 6.794], [1.442, 5.347, 15.469], [9.642, 1.796, 6.082], [0.574, 0.648, 8.582], [8.116, 5.723, 17.684], [9.73, 2.233, 12.874], [4.091, 10.46, 12.354], [8.234, 5.179, 7.696], [8.45, 9.61, 11.875], [5.866, 0.78, 7.585], [6.609, 5.964, 22.121], [1.452, 8.055, 17.877], [4.86, 7.077, 21.83], [6.458, 6.925, 17.908], [6.608, 4.59, 23.594], [4.894, 4.411, 19.562], [1.362, 3.3, 23.222], [6.966, 8.471, 16.491], [3.111, 4.591, 23.592], [6.542, 0.422, 20.048], [8.36, 8.55, 23.217], [3.11, 1.316, 17.954], [1.363, 9.805, 21.635], [5.63, 10.182, 14.518], [8.3, 4.647, 19.547], [10.182, 5.245, 16.182], [3.109, 5.964, 22.119], [3.11, 9.84, 23.593], [10.11, 0.717, 22.117], [10.11, 4.593, 23.594], [3.11, 2.15, 23.648], [6.61, 7.4, 23.646], [1.21, 9.395, 19.539], [1.362, 4.554, 21.638], [10.334, 6.624, 17.768], [3.076, 8.394, 19.784], [5.748, 6.002, 15.612], [4.84, 5.638, 17.946], [5.241, 0.317, 17.856], [8.358, 4.555, 21.639], [8.36, 3.3, 23.221], [10.103, 0.488, 19.987], [10.11, 2.152, 23.646], [3.109, 7.399, 23.644], [4.86, 1.828, 21.831], [10.11, 7.403, 23.645], [1.011, 6.332, 14.22], [9.918, 8.41, 19.349], [6.818, 8.413, 19.312], [8.358, 9.804, 21.633], [8.237, 0.544, 18.05], [9.995, 5.73, 19.65], [1.134, 0.141, 17.976], [3.204, 0.429, 19.813], [8.36, 7.079, 21.83], [4.757, 8.186, 17.989], [6.573, 5.817, 19.875], [6.639, 1.848, 18.367], [3.807, 7.901, 15.711], [6.67, 3.278, 19.761], [8.485, 4.001, 16.198], [6.61, 0.714, 22.121], [3.231, 5.658, 19.922], [8.887, 3.182, 18.364], [10.109, 9.843, 23.587], [1.361, 8.55, 23.218], [4.86, 9.802, 21.636], [1.362, 1.831, 21.83], [8.388, 9.707, 19.56], [3.149, 6.888, 18.339], [4.861, 4.552, 21.636], [6.611, 2.15, 23.647], [6.611, 9.841, 23.592], [4.861, 8.548, 23.22], [1.772, 5.827, 17.074], [8.36, 1.831, 21.83], [3.11, 0.714, 22.122], [5.027, 9.449, 16.196], [1.36, 7.08, 21.829], [4.899, 9.549, 19.569], [10.109, 5.965, 22.122], [4.861, 3.299, 23.219], [7.505, 4.249, 14.503], [9.383, 2.254, 16.02], [9.762, 1.094, 14.457], [1.432, 9.505, 16.155], [5.01, 3.705, 15.229], [6.047, 3.202, 12.193], [10.06, 1.582, 17.996], [3.215, 10.263, 16.601], [1.38, 3.761, 15.018], [4.318, 6.087, 11.559], [4.412, 2.711, 18.66], [8.859, 9.935, 15.003], [6.864, 6.026, 13.75], [1.475, 8.884, 14.347], [3.119, 9.183, 11.228], [1.142, 1.062, 15.268], [9.591, 8.059, 16.584], [3.403, 2.368, 16.05], [6.618, 3.081, 16.784], [1.415, 2.538, 17.475]]}, "structure_after_r2SCAN": {"cell_angstrom": [10.5, 10.5, 29.0], "elements": "O O Si O O O O O O Si Si Si Si O O Si O Si O O O Si Si O O Si O O Si O O O O Si O Si Si O O Si O O O O O O O O Si O O O Si O O O O Si Si Si Si O Si Si O O O O O Si O O Hf O O Hf O Hf Hf O O O Hf Hf O O Hf O Hf O Hf O O O Hf O Hf O O O O O Hf O O O O O O O O O O O O O O O O Hf O O Hf Hf O O O Hf O O Hf Hf O O O Hf O O Hf Hf O Hf Hf Hf O O Sc Sc Gd Sc Sc O O Gd O O Sc O Sc O O O O O", "tags": "11001001010010001110111011101010100111100110100101100101011000010011101021212121212121112222221211111221222211121111211111121122221122221221212211111111111111111111", "positions_angstrom": [[9.162, 4.308, 10.979], [4.41, 8.282, 10.027], [0.344, 5.976, 6.279], [9.718, 9.804, 5.468], [3.533, 4.684, 10.04], [4.152, 6.838, 7.966], [7.251, 0.693, 5.352], [8.531, 1.724, 10.585], [0.529, 8.757, 7.586], [7.664, 0.442, 11.084], [0.458, 9.596, 8.958], [3.5, 6.407, 6.539], [4.318, 6.813, 14.752], [6.832, 5.11, 6.829], [0.654, 3.058, 8.011], [5.507, 4.121, 6.698], [6.872, 10.337, 9.832], [9.335, 8.481, 11.255], [7.813, 5.649, 9.16], [6.113, 8.684, 7.972], [2.884, 2.237, 9.151], [4.15, 3.308, 9.473], [8.153, 5.562, 10.715], [4.323, 5.068, 6.082], [8.038, 7.59, 14.264], [8.3, 8.67, 15.415], [5.176, 2.238, 13.698], [5.189, 3.599, 8.206], [1.259, 2.059, 9.101], [5.562, 2.706, 5.826], [4.976, 7.283, 13.334], [8.28, 10.356, 7.555], [6.67, 1.018, 12.238], [6.818, 10.139, 8.238], [4.544, 0.043, 5.436], [9.652, 2.753, 11.224], [1.674, 2.635, 15.692], [2.526, 7.539, 12.227], [9.673, 8.995, 9.757], [5.759, 1.071, 5.989], [3.595, 9.379, 7.586], [0.051, 8.224, 12.241], [5.14, 2.71, 10.612], [9.48, 6.137, 7.209], [3.173, 5.636, 14.945], [8.721, 3.647, 7.559], [3.735, 7.748, 5.577], [1.694, 9.395, 9.98], [0.486, 8.895, 5.952], [0.591, 2.463, 10.54], [8.592, 7.039, 11.208], [1.92, 6.02, 6.757], [4.563, 8.34, 8.39], [4.929, 4.714, 13.045], [1.916, 9.595, 5.507], [6.791, 5.323, 11.565], [0.292, 7.362, 5.383], [1.25, 7.805, 13.225], [5.288, 0.723, 13.138], [8.717, 0.44, 6.084], [3.476, 9.358, 5.958], [0.119, 4.393, 5.8], [10.071, 3.192, 6.794], [1.367, 5.527, 15.374], [9.642, 1.796, 6.082], [0.574, 0.648, 8.582], [8.016, 5.937, 17.534], [9.653, 2.428, 12.786], [4.103, 10.638, 12.262], [8.234, 5.179, 7.696], [8.45, 9.727, 11.833], [5.866, 0.78, 7.585], [6.51, 6.195, 21.928], [1.351, 8.249, 17.748], [4.762, 7.308, 21.638], [6.365, 7.13, 17.78], [6.509, 4.822, 23.401], [4.795, 4.627, 19.379], [1.263, 3.531, 23.029], [6.89, 8.654, 16.385], [3.012, 4.822, 23.399], [6.441, 0.664, 19.879], [8.262, 8.781, 23.024], [3.014, 1.506, 17.78], [1.264, 10.036, 21.442], [5.607, 10.292, 14.422], [8.201, 4.883, 19.374], [10.124, 5.431, 16.099], [3.01, 6.195, 21.926], [3.011, 10.072, 23.4], [10.011, 0.948, 21.924], [10.011, 4.824, 23.401], [3.012, 2.381, 23.455], [6.512, 7.631, 23.453], [1.104, 9.608, 19.368], [1.263, 4.786, 21.445], [10.26, 6.835, 17.638], [2.985, 8.639, 19.597], [5.689, 6.195, 15.467], [4.752, 5.845, 17.78], [5.138, 0.525, 17.696], [8.26, 4.786, 21.446], [8.262, 3.531, 23.028], [9.994, 0.711, 19.817], [10.012, 2.383, 23.453], [3.01, 7.63, 23.451], [4.762, 2.06, 21.638], [10.012, 7.634, 23.452], [0.908, 6.525, 14.163], [9.805, 8.66, 19.162], [6.721, 8.659, 19.164], [8.26, 10.036, 21.44], [8.118, 0.79, 17.892], [9.879, 5.985, 19.527], [1.047, 0.348, 17.826], [3.122, 0.67, 19.656], [8.261, 7.31, 21.637], [4.687, 8.388, 17.86], [6.463, 6.051, 19.712], [6.509, 2.058, 18.211], [3.752, 8.065, 15.598], [6.572, 3.528, 19.56], [8.413, 4.22, 16.065], [6.511, 0.945, 21.928], [3.154, 5.893, 19.752], [8.867, 3.437, 18.247], [10.011, 10.074, 23.394], [1.262, 8.781, 23.025], [4.761, 10.033, 21.444], [1.263, 2.062, 21.638], [8.283, 9.943, 19.384], [3.073, 7.113, 18.17], [4.762, 4.784, 21.443], [6.512, 2.381, 23.454], [6.512, 10.072, 23.4], [4.762, 8.779, 23.027], [1.712, 6.025, 16.963], [8.261, 2.062, 21.637], [3.011, 0.945, 21.929], [4.931, 9.621, 16.082], [1.261, 7.311, 21.636], [4.802, 9.773, 19.403], [10.01, 6.196, 21.929], [4.762, 3.53, 23.026], [7.488, 4.443, 14.36], [9.315, 2.487, 15.898], [9.623, 1.288, 14.349], [1.308, 9.701, 15.995], [4.914, 3.894, 15.145], [6.067, 3.338, 12.157], [9.964, 1.812, 17.853], [3.116, 10.414, 16.48], [1.298, 3.954, 14.882], [4.201, 6.149, 11.41], [4.324, 2.928, 18.463], [8.762, 10.139, 14.943], [6.807, 6.218, 13.6], [1.477, 9.076, 14.182], [3.135, 9.28, 11.221], [1.021, 1.236, 15.133], [9.527, 8.23, 16.428], [3.293, 2.5, 15.88], [6.589, 3.301, 16.66], [1.335, 2.737, 17.321]]}, "run_times": ["melt and quench of 2 cells with the learned potential PET-MAD, 64 runs (164 atoms): 2,049 to 6,253 s each on 4 vCPUs (AMD EPYC, Intel Xeon).", "r²SCAN relaxation in VASP, 128 runs (164 atoms): 1,185 to 4,456 s each on 16 vCPUs (AMD EPYC, Intel Xeon).", "HSE06 single point in VASP, 4 runs (164 atoms): 1,251 to 1,996 s each on 16 vCPUs (AMD EPYC, Intel Xeon)."]}